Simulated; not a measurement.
{"material": "amorphous GaScO₃ on monolayer WSe₂", "family": "amorphous insulators on monolayer channels", "design": {"channel": "WSe2", "host": "Ga", "guest": "Sc", "share": 0.5, "nitrogen": 0}, "what": "one periodic stack of amorphous GaScO₃ and monolayer WSe₂, with two interfaces", "formula": "Ga27Sc27W12H8O85Se24", "method": "A stack is periodic, with one perfect trigonal prismatic sheet of 12 formula units between the two faces of a film of the insulator. The film was melted and quenched alone by the learned potential PET-MAD, with every mass set to 25 u, and four hydrogens on each face, which extra anions balance (two H₂O in an oxide). Restraints kept it within 21 Å, the anions apart, and each hydrogen on an anion near its face. That potential, with D3's dispersion, laid the sheet on the film and set the stack's height. Then r²SCAN+rVV10 relaxed its atoms for up to about eight steps at Γ, and r²SCAN at one other k-point lined up the sheet and the film's middle by the potentials at their atoms. The insulator's edges are medians over 6 cells of the glass alone, which PET-MAD quenched and r²SCAN relaxed. They are from PBE0 with 1/ε∞ of exact exchange, in one snapshot of PET-MAD's zero-point and 300 K vibrations. The sheet is cut from the 2H crystal, as r²SCAN+rVV10 relaxes that. Its edges are the free sheet's in HSE06, each moved as spin–orbit coupling moves r²SCAN's. The code is our DFT code, but for the crystal, the spin–orbit shifts and the glass's ε∞, which are VASP's.", "check_against_measurements": {"summary": "This method failed its check, against 20 barriers for holes by photoemission on MoS₂ and WS₂ of one or more layers. A change of insulator was 1.31 eV off (root mean square), where 0.5 was allowed and predicting no change gives 1.28. The values were 1.0 eV off, and the worst, one each of TiO₂ and ZnO, 2.5 eV. Three changes of channel on silica were 0.95 eV off, against 0.57. Six conduction edges by internal photoemission were from 0.4 eV too low to 1.4 eV too high. These figures are from before hydrogen was tethered to the anions in the melt. The channel's gap, which the barrier for electrons subtracts, is unchecked, as are the density, the permittivity and the bonds.", "properties": {}}, "caveats": ["The barriers rest on the dipoles of the film's faces, which the potential and the assumed amount of hydrogen set, and the standard errors leave that out. The potential feels no long-range field, and nothing keeps a film unpolarised. So a stack's barriers are for the film's middle, between faces whose own can differ by 2 eV. An insulator that is grown on a sheet may meet it quite differently, and its screening of the sheet's gap isn't included.", "A stack has a gap if r²SCAN gives it over 0.3 eV at its one k-point. The others are averaged in, and the mean is unsound if they are the majority.", "By our own rule, a cell is partly crystallised if its cations' strongest Bragg peak is over half a perfect crystal's. Glassy ones have 0.15 to 0.4 of it, and some lie between.", "The hybrid's gaps of these glasses can miss those of real films by about 2 eV either way. Silica's is 9.9 eV against a measured 8.9 (Afanas'ev and Stesmans, 2000).", "The quick quench leaves defects in some films, such as molecules of water, or silicon with under four anions."], "this_stack": {"electron_barrier_ev": 0.586, "hole_barrier_ev": 3.078, "r2scan_gap_at_one_k_point_ev": 2.261}, "mean_of_all_stacks": {"electron_barrier_ev": 1.047, "hole_barrier_ev": 2.621, "percent_with_a_gap": 100.0}, "partly_crystallised": false, "strongest_bragg_peak_of_the_cations": 0.211, "closest_pair_across_without_hydrogen": {"atoms": "Se–O", "angstrom": 2.86}, "hydrogens_on_no_anion": 0, "oxygens_with_two_or_more_hydrogens": 1, "quench_ps": 14.7, "structure_from_learned_potential": {"lattice_angstrom": [[11.424, 0.0, 0.0], [-5.712, 9.894, 0.0], [0.0, 0.0, 25.434]], "sites_fractional": [["W", 0.1804, 0.6662, 0.0631], ["Se", 0.8461, 0.3316, 0.9979], ["Se", 0.8466, 0.3319, 0.1269], ["W", 0.3478, 0.9992, 0.0643], ["Se", 0.0141, 0.667, 0.9977], ["Se", 0.0135, 0.6663, 0.1282], ["W", 0.1797, 0.1664, 0.0638], ["Se", 0.8469, 0.8328, 0.9977], ["Se", 0.8463, 0.8327, 0.1289], ["W", 0.3469, 0.4992, 0.0632], ["Se", 0.0136, 0.1649, 0.9976], ["Se", 0.0129, 0.1663, 0.1288], ["W", 0.5135, 0.8322, 0.0635], ["Se", 0.1806, 0.4995, 0.9975], ["Se", 0.1797, 0.4988, 0.1283], ["W", 0.514, 0.3328, 0.064], ["Se", 0.1815, 0.9999, 0.9994], ["Se", 0.1796, 0.9993, 0.1291], ["W", 0.6801, 0.6664, 0.0633], ["Se", 0.3471, 0.3315, 0.9983], ["Se", 0.3465, 0.3331, 0.129], ["W", 0.8464, 0.9988, 0.0633], ["Se", 0.5134, 0.666, 0.9977], ["Se", 0.5131, 0.6652, 0.1289], ["W", 0.6797, 0.1637, 0.0639], ["Se", 0.3474, 0.8338, 0.9981], ["Se", 0.3464, 0.8314, 0.1291], ["W", 0.8468, 0.5003, 0.0628], ["Se", 0.5148, 0.1653, 0.9999], ["Se", 0.5138, 0.166, 0.1297], ["W", 0.0125, 0.8327, 0.0635], ["Se", 0.6793, 0.4987, 0.9979], ["Se", 0.6811, 0.5002, 0.1288], ["W", 0.0142, 0.3321, 0.0627], ["Se", 0.6798, 0.9986, 0.9978], ["Se", 0.6799, 0.9977, 0.1293], ["Ga", 0.8065, 0.0175, 0.3545], ["Sc", 0.8738, 0.4609, 0.8043], ["O", 0.1297, 0.072, 0.5168], ["O", 0.4609, 0.518, 0.7908], ["O", 0.6831, 0.1285, 0.7107], ["O", 0.295, 0.9766, 0.4336], ["Ga", 0.9297, 0.5151, 0.2906], ["O", 0.5473, 0.7114, 0.4423], ["O", 0.4684, 0.0618, 0.5237], ["O", 0.5363, 0.0908, 0.8077], ["Ga", 0.6112, 0.7082, 0.3778], ["O", 0.9484, 0.384, 0.4284], ["O", 0.8534, 0.9993, 0.7427], ["O", 0.9001, 0.9581, 0.3106], ["Sc", 0.459, 0.3299, 0.649], ["O", 0.6946, 0.7443, 0.5882], ["Sc", 0.1997, 0.3547, 0.662], ["Sc", 0.6726, 0.894, 0.4788], ["Ga", 0.268, 0.4524, 0.7779], ["O", 0.0071, 0.3715, 0.6714], ["O", 0.9132, 0.7768, 0.7174], ["Sc", 0.6721, 0.9152, 0.6011], ["Ga", 0.0201, 0.5298, 0.6879], ["Sc", 0.914, 0.2054, 0.5693], ["Sc", 0.1911, 0.1539, 0.7477], ["O", 0.905, 0.852, 0.8283], ["O", 0.4068, 0.4609, 0.6128], ["Sc", 0.8415, 0.4616, 0.5096], ["O", 0.2561, 0.433, 0.3897], ["Ga", 0.8261, 0.6094, 0.684], ["O", 0.0656, 0.1806, 0.6948], ["O", 0.0641, 0.5404, 0.3367], ["O", 0.8139, 0.0147, 0.4279], ["O", 0.5557, 0.35, 0.3263], ["O", 0.5291, 0.2261, 0.6146], ["O", 0.2106, 0.8983, 0.5975], ["Ga", 0.847, 0.7704, 0.5563], ["O", 0.2802, 0.5021, 0.5101], ["O", 0.7977, 0.3786, 0.3365], ["Ga", 0.4796, 0.055, 0.4536], ["O", 0.6328, 0.8632, 0.342], ["O", 0.3655, 0.9039, 0.6719], ["O", 0.8614, 0.6302, 0.2998], ["Sc", 0.2442, 0.293, 0.5397], ["Ga", 0.2234, 0.0977, 0.4481], ["Sc", 0.387, 0.363, 0.3551], ["O", 0.3357, 0.7857, 0.344], ["O", 0.5356, 0.7598, 0.6546], ["O", 0.5672, 0.2226, 0.4219], ["O", 0.9827, 0.4775, 0.2305], ["Sc", 0.2138, 0.7233, 0.8007], ["O", 0.108, 0.9287, 0.3122], ["O", 0.283, 0.5876, 0.824], ["O", 0.5169, 0.9237, 0.4338], ["Sc", 0.949, 0.9709, 0.6781], ["Ga", 0.5303, 0.3472, 0.46], ["O", 0.7026, 0.1243, 0.3555], ["O", 0.3409, 0.1965, 0.7999], ["Ga", 0.1542, 0.0208, 0.5849], ["O", 0.1331, 0.9799, 0.8733], ["Sc", 0.8814, 0.1833, 0.7066], ["O", 0.9933, 0.6541, 0.6455], ["O", 0.6363, 0.3639, 0.5155], ["O", 0.5225, 0.8238, 0.5368], ["O", 0.1226, 0.3436, 0.5875], ["Sc", 0.262, 0.5814, 0.3401], ["O", 0.0089, 0.6536, 0.817], ["Sc", 0.0714, 0.7033, 0.5678], ["O", 0.0355, 0.5227, 0.5357], ["Ga", 0.5137, 0.9251, 0.8135], ["Sc", 0.4941, 0.357, 0.7718], ["Sc", 0.3864, 0.6961, 0.4812], ["Sc", 0.0975, 0.1103, 0.3362], ["Sc", 0.2512, 0.913, 0.3498], ["O", 0.8095, 0.026, 0.5338], ["O", 0.3368, 0.317, 0.7115], ["Ga", 0.1922, 0.7937, 0.4587], ["Ga", 0.5912, 0.2148, 0.3467], ["O", 0.041, 0.9967, 0.4209], ["Sc", 0.5259, 0.0937, 0.6692], ["Sc", 0.9304, 0.7792, 0.439], ["Ga", 0.8162, 0.944, 0.812], ["O", 0.8748, 0.0883, 0.8558], ["O", 0.6198, 0.8434, 0.8302], ["O", 0.4521, 0.0415, 0.3332], ["Ga", 0.5606, 0.6204, 0.6308], ["O", 0.2776, 0.7756, 0.5164], ["O", 0.5322, 0.2518, 0.7161], ["O", 0.2525, 0.5163, 0.2685], ["O", 0.8626, 0.2828, 0.7776], ["Ga", 0.1817, 0.5211, 0.5661], ["O", 0.1643, 0.6757, 0.7215], ["Sc", 0.3912, 0.8891, 0.577], ["Ga", 0.8723, 0.279, 0.3691], ["O", 0.1811, 0.8927, 0.7746], ["O", 0.4328, 0.7894, 0.7607], ["Ga", 0.4742, 0.6804, 0.806], ["Ga", 0.9696, 0.2509, 0.8272], ["O", 0.353, 0.2651, 0.4809], ["Ga", 0.9216, 0.8099, 0.317], ["O", 0.8613, 0.617, 0.5537], ["Sc", 0.1361, 0.4098, 0.4485], ["O", 0.9673, 0.1949, 0.3491], ["O", 0.8469, 0.0711, 0.6357], ["O", 0.4787, 0.5842, 0.3302], ["O", 0.2604, 0.2008, 0.6055], ["O", 0.2734, 0.1708, 0.3795], ["O", 0.3492, 0.8633, 0.8488], ["Ga", 0.6104, 0.2081, 0.5565], ["O", 0.0551, 0.7913, 0.4979], ["Ga", 0.0168, 0.5689, 0.4035], ["O", 0.7957, 0.2804, 0.5517], ["O", 0.39, 0.1352, 0.9038], ["Sc", 0.3559, 0.7152, 0.6864], ["O", 0.1418, 0.0084, 0.6912], ["O", 0.8632, 0.4965, 0.7253], ["O", 0.6448, 0.5355, 0.6676], ["Sc", 0.7195, 0.509, 0.3642], ["Ga", 0.9905, 0.7924, 0.7853], ["Ga", 0.9563, 0.047, 0.4772], ["O", 0.1948, 0.6234, 0.4338], ["O", 0.9861, 0.4057, 0.8606], ["O", 0.6732, 0.3766, 0.8043], ["O", 0.5811, 0.0264, 0.6055], ["Ga", 0.658, 0.2263, 0.7642], ["O", 0.0524, 0.2376, 0.4935], ["O", 0.7829, 0.7231, 0.3748], ["Sc", 0.3287, 0.0344, 0.8379], ["O", 0.2397, 0.2749, 0.2953], ["O", 0.1319, 0.2834, 0.7955], ["O", 0.8547, 0.5574, 0.4318], ["O", 0.559, 0.4756, 0.4107], ["Sc", 0.1681, 0.8495, 0.6854], ["O", 0.8331, 0.8345, 0.4905], ["O", 0.9712, 0.9041, 0.6025], ["O", 0.0844, 0.7624, 0.3947], ["Ga", 0.5138, 0.9242, 0.3583], ["O", 0.2483, 0.6652, 0.6112], ["O", 0.2763, 0.5165, 0.7104], ["H", 0.498, 0.6145, 0.2942], ["H", 0.1782, 0.5031, 0.2462], ["H", 0.226, 0.3445, 0.2783], ["H", 0.9127, 0.4364, 0.2042], ["H", 0.0346, 0.9341, 0.8617], ["H", 0.4746, 0.2177, 0.9013], ["H", 0.0636, 0.459, 0.8825], ["H", 0.1457, 0.0309, 0.905]]}, "structure_after_r2scan": {"lattice_angstrom": [[11.424, 0.0, 0.0], [-5.712, 9.894, 0.0], [0.0, 0.0, 25.434]], "sites_fractional": [["W", 0.2732, 0.6358, 0.0582], ["Se", 0.9396, 0.3012, 0.9923], ["Se", 0.9401, 0.3023, 0.1234], ["W", 0.4406, 0.9693, 0.0584], ["Se", 0.1072, 0.6364, 0.9921], ["Se", 0.1064, 0.6353, 0.1239], ["W", 0.2742, 0.1354, 0.0585], ["Se", 0.9402, 0.8026, 0.9924], ["Se", 0.9396, 0.8021, 0.124], ["W", 0.44, 0.4695, 0.0589], ["Se", 0.1071, 0.1359, 0.9932], ["Se", 0.1064, 0.1357, 0.1238], ["W", 0.607, 0.8027, 0.0583], ["Se", 0.2741, 0.4696, 0.9926], ["Se", 0.2728, 0.4692, 0.1242], ["W", 0.6059, 0.3012, 0.0577], ["Se", 0.2737, 0.9682, 0.9929], ["Se", 0.2735, 0.9686, 0.1243], ["W", 0.7733, 0.6365, 0.0579], ["Se", 0.4392, 0.3035, 0.993], ["Se", 0.4406, 0.3021, 0.1241], ["W", 0.9391, 0.9684, 0.0583], ["Se", 0.6059, 0.6356, 0.9925], ["Se", 0.6076, 0.6366, 0.1241], ["W", 0.7728, 0.1348, 0.0582], ["Se", 0.4401, 0.8025, 0.9925], ["Se", 0.44, 0.8022, 0.124], ["W", 0.9407, 0.4691, 0.0577], ["Se", 0.6065, 0.1347, 0.9922], ["Se", 0.6072, 0.1361, 0.1241], ["W", 0.1068, 0.8024, 0.0584], ["Se", 0.7732, 0.4692, 0.9921], ["Se", 0.7728, 0.4689, 0.1224], ["W", 0.107, 0.3031, 0.0582], ["Se", 0.7728, 0.9687, 0.9921], ["Se", 0.7733, 0.9691, 0.1241], ["Ga", 0.7787, 0.0219, 0.3565], ["Sc", 0.8538, 0.4714, 0.8069], ["O", 0.1057, 0.0775, 0.5182], ["O", 0.4369, 0.5259, 0.7923], ["O", 0.6663, 0.1435, 0.7096], ["O", 0.2691, 0.9815, 0.435], ["Ga", 0.8956, 0.5121, 0.2907], ["O", 0.5232, 0.7163, 0.4447], ["O", 0.4436, 0.0686, 0.5255], ["O", 0.5157, 0.0993, 0.804], ["Ga", 0.5842, 0.7123, 0.3798], ["O", 0.9249, 0.3915, 0.4291], ["O", 0.833, 0.0086, 0.7441], ["O", 0.8714, 0.9612, 0.3133], ["Sc", 0.4421, 0.3416, 0.6521], ["O", 0.6747, 0.7554, 0.5913], ["Sc", 0.1821, 0.362, 0.6627], ["Sc", 0.6485, 0.8987, 0.4812], ["Ga", 0.2449, 0.4606, 0.7795], ["O", 0.9842, 0.379, 0.6711], ["O", 0.8963, 0.7862, 0.7192], ["Sc", 0.6501, 0.9252, 0.6033], ["Ga", 0.998, 0.5367, 0.6891], ["Sc", 0.8909, 0.2139, 0.5718], ["Sc", 0.1701, 0.1619, 0.7497], ["O", 0.893, 0.8707, 0.8297], ["O", 0.3861, 0.4714, 0.6168], ["Sc", 0.8177, 0.4679, 0.5106], ["O", 0.2282, 0.4387, 0.3905], ["Ga", 0.8058, 0.618, 0.6863], ["O", 0.0456, 0.1891, 0.696], ["O", 0.0358, 0.5443, 0.3354], ["O", 0.7877, 0.019, 0.4298], ["O", 0.528, 0.354, 0.3284], ["O", 0.504, 0.2319, 0.6164], ["O", 0.1866, 0.9039, 0.5987], ["Ga", 0.8246, 0.7782, 0.5584], ["O", 0.2555, 0.5096, 0.5113], ["O", 0.769, 0.3825, 0.3404], ["Ga", 0.4532, 0.0599, 0.4554], ["O", 0.6047, 0.8672, 0.3447], ["O", 0.3412, 0.9099, 0.6733], ["O", 0.8361, 0.6339, 0.3025], ["Sc", 0.2181, 0.2972, 0.5402], ["Ga", 0.1974, 0.1017, 0.4493], ["Sc", 0.36, 0.3672, 0.3565], ["O", 0.3069, 0.7904, 0.3462], ["O", 0.5124, 0.7704, 0.6559], ["O", 0.5402, 0.2274, 0.4235], ["O", 0.9108, 0.4451, 0.23], ["Sc", 0.1933, 0.7337, 0.8027], ["O", 0.0793, 0.9332, 0.3139], ["O", 0.2593, 0.5958, 0.8252], ["O", 0.4876, 0.9262, 0.436], ["Sc", 0.929, 0.9803, 0.6796], ["Ga", 0.5056, 0.3534, 0.4615], ["O", 0.6773, 0.1283, 0.358], ["O", 0.3198, 0.2049, 0.8018], ["Ga", 0.133, 0.0286, 0.5865], ["O", 0.1232, 0.0106, 0.8753], ["Sc", 0.863, 0.1937, 0.7081], ["O", 0.9698, 0.6601, 0.6467], ["O", 0.6121, 0.3708, 0.5169], ["O", 0.4981, 0.8303, 0.5386], ["O", 0.1002, 0.3502, 0.5886], ["Sc", 0.2342, 0.5864, 0.341], ["O", 0.988, 0.6641, 0.8185], ["Sc", 0.0469, 0.7102, 0.569], ["O", 0.0117, 0.529, 0.5369], ["Ga", 0.4947, 0.9354, 0.813], ["Sc", 0.4731, 0.3668, 0.7749], ["Sc", 0.3623, 0.7048, 0.4825], ["Sc", 0.0696, 0.1139, 0.3376], ["Sc", 0.2247, 0.9205, 0.351], ["O", 0.7863, 0.0339, 0.5355], ["O", 0.3164, 0.325, 0.7136], ["Ga", 0.1659, 0.7982, 0.4597], ["Ga", 0.5661, 0.2202, 0.3484], ["O", 0.0152, 0.0017, 0.4225], ["Sc", 0.5019, 0.1011, 0.6716], ["Sc", 0.9048, 0.7852, 0.44], ["Ga", 0.7954, 0.9539, 0.8136], ["O", 0.8503, 0.0984, 0.8569], ["O", 0.5993, 0.8521, 0.8298], ["O", 0.4269, 0.0469, 0.3354], ["Ga", 0.5398, 0.6315, 0.6338], ["O", 0.2529, 0.7831, 0.5176], ["O", 0.5124, 0.2639, 0.7174], ["O", 0.2345, 0.5277, 0.2692], ["O", 0.8439, 0.2935, 0.7786], ["Ga", 0.1576, 0.5274, 0.5679], ["O", 0.1405, 0.6825, 0.7234], ["Sc", 0.3675, 0.8951, 0.5791], ["Ga", 0.8465, 0.2831, 0.371], ["O", 0.1625, 0.9028, 0.7767], ["O", 0.4086, 0.7964, 0.762], ["Ga", 0.4499, 0.6881, 0.808], ["Ga", 0.9491, 0.2615, 0.8291], ["O", 0.3272, 0.2711, 0.4808], ["Ga", 0.8935, 0.8134, 0.3176], ["O", 0.8374, 0.6239, 0.5548], ["Sc", 0.111, 0.417, 0.4502], ["O", 0.9413, 0.1986, 0.3517], ["O", 0.8265, 0.0804, 0.6369], ["O", 0.4529, 0.5883, 0.3323], ["O", 0.2365, 0.2098, 0.6065], ["O", 0.2461, 0.1736, 0.3802], ["O", 0.3317, 0.8747, 0.8495], ["Ga", 0.5856, 0.2147, 0.5584], ["O", 0.0293, 0.7962, 0.4988], ["Ga", 0.9912, 0.5748, 0.4026], ["O", 0.7707, 0.2865, 0.5528], ["O", 0.423, 0.1494, 0.9021], ["Sc", 0.3317, 0.722, 0.688], ["O", 0.1217, 0.0175, 0.6928], ["O", 0.8417, 0.5033, 0.727], ["O", 0.6246, 0.5461, 0.6702], ["Sc", 0.6933, 0.5142, 0.3661], ["Ga", 0.9727, 0.8044, 0.7874], ["Ga", 0.9308, 0.0527, 0.479], ["O", 0.1681, 0.629, 0.4345], ["O", 0.9677, 0.4175, 0.8617], ["O", 0.6539, 0.385, 0.8054], ["O", 0.5567, 0.0339, 0.6072], ["Ga", 0.6417, 0.2399, 0.7636], ["O", 0.0286, 0.2433, 0.4946], ["O", 0.7558, 0.7275, 0.3763], ["Sc", 0.3158, 0.0488, 0.841], ["O", 0.2124, 0.2797, 0.2973], ["O", 0.1095, 0.291, 0.7966], ["O", 0.8303, 0.5637, 0.4326], ["O", 0.5333, 0.4817, 0.4124], ["Sc", 0.1439, 0.8564, 0.6873], ["O", 0.8094, 0.841, 0.4925], ["O", 0.9503, 0.9113, 0.6043], ["O", 0.0588, 0.7679, 0.3956], ["Ga", 0.4855, 0.9275, 0.3603], ["O", 0.2249, 0.6718, 0.6127], ["O", 0.2523, 0.523, 0.7118], ["H", 0.4671, 0.6175, 0.296], ["H", 0.172, 0.5213, 0.2425], ["H", 0.1992, 0.3473, 0.2788], ["H", 0.8695, 0.4612, 0.2], ["H", 0.0259, 0.9599, 0.8624], ["H", 0.5176, 0.1863, 0.8934], ["H", 0.0453, 0.4725, 0.8835], ["H", 0.1269, 0.0725, 0.902]]}, "definitions": "The barrier for holes is the channel's valence edge less the insulator's, and that for electrons is the insulator's conduction edge less the channel's. By our own rule, the glass's valence edge passes over one filled level for every 20 anions, which in oxides usually puts it 0.2 to 0.7 eV under the highest, and with nitrogen can put it further. Its conduction edge passes over up to as many empty levels that are spread over fewer than ten atoms.", "run_times": ["r²SCAN and HSE06 on the channel in our DFT code, 2 runs (3 to 12 atoms): 24 to 45 s each on 16 vCPUs (AMD EPYC, Intel Xeon).", "melt, quench and vibrations of the glass with PET-MAD, 6 runs (115 atoms): 1,742 to 2,979 s each on 4 vCPUs (AMD EPYC, Intel Xeon).", "r²SCAN relaxation of the glass in our DFT code, 6 runs (115 atoms): 110 to 466 s each on 16 vCPUs (AMD EPYC, Intel Xeon).", "levels of the glass in our DFT code, once with HSE06 and twice with dielectric-dependent PBE0, 6 runs (115 atoms): 327 to 579 s each on 16 vCPUs (AMD EPYC).", "melt and quench of the film with PET-MAD, 16 runs (147 atoms): 1,223 to 2,974 s each on 4 vCPUs (AMD EPYC, Intel Xeon).", "relaxation of the sheet on the film with PET-MAD and D3, 16 runs (183 atoms): 375 to 988 s each on 4 vCPUs (AMD EPYC, Intel Xeon).", "r²SCAN+rVV10 relaxation of the stack in our DFT code, 16 runs (183 atoms): 73 to 356 s each on 16 vCPUs (AMD EPYC, Intel Xeon)."]}